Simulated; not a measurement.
{"formula": "Ag2ZrIn", "space_group": "P4mm", "property": "plasma frequency and Fermi velocity", "method": {"name": "r²SCAN", "program": "The DFT code and BoltzTraP2 26.3.1", "known_error": "In our tests on 28 metals, its plasma frequencies missed the measured ones by 13% in the median and were mostly too high, most of all in the magnets Fe and FeSn, at 1.7 and 2.6 times the measured."}, "notes": ["BoltzTraP2 interpolated the bands from 594 irreducible k-points. The sums over the Fermi surface are at 300 K, without spin–orbit coupling. The plasma frequency is Drude's, unscreened. All electrons are taken to have one mean free path λ, which isn't calculated. Correlations that make electrons heavier are left out."], "caution": "The crystal's structure or ground state is in some doubt; see the notes after the results.", "structure": {"cell": {"a": 3.182, "c": 7.774}, "sites": [["Ag", "1a", 0, 0, 0], ["Ag", "1b", 0.5, 0.5, 0.2282], ["Zr", "1a", 0, 0, 0.4826], ["In", "1b", 0.5, 0.5, 0.7554]], "relaxed_in": "r²SCAN", "starting_structure": "a calculated one from the Alexandria database"}, "values": {"plasma_frequency_eV": 4.86, "rms_fermi_velocity_1e5_m_per_s": 5.58, "resistivity_times_mean_free_path_1e-16_ohm_m2": 12.5, "lowest_plasma_frequency_eV": 4.8, "highest_plasma_frequency_eV": 4.98, "resistivity_times_mean_free_path_along_best_axis_1e-16_ohm_m2": 12.2, "resistivity_times_mean_free_path_along_worst_axis_1e-16_ohm_m2": 12.7}, "ground_state": {"method": "r²SCAN", "program": "dft", "energy_above_hull_meV_per_atom": 99, "magnetic_order": "none"}, "notes_on_the_results": {"notes": ["The plasma frequency is 4.80 eV in the ab plane and 4.98 along c, with a root mean square of 4.86. On their own k-mesh, these sums have 0.57 states per eV and atom at the Fermi level.", "The resistivity times λ is 12.7 × 10⁻¹⁶ Ω m² in the ab plane and 12.2 along c, with a harmonic mean of 12.5.", "The remaining notes are on the crystal's structure and ground state.", "Another structure of this formula, one built by analogy in space group Fm-3m, lies 39 meV per atom below the crystal."]}, "run_times": {"this_property": ["r²SCAN single point with band energies, 5 runs (4 atoms, 576 k-points): from 12 s (bands at 105 k-points) to 39 s (bands at 594 k-points) on 4 vCPUs (Intel Xeon), summing to 2.3 min.", "BoltzTraP2, band interpolation and Boltzmann transport, 3 runs (4 atoms, 3 bands): from 5 s (105 irreducible k-points) to 6 s (594 irreducible k-points) on 4 vCPUs (AMD EPYC), summing to 16 s.", "Together these used 10 vCPU-minutes."]}}